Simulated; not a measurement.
{"formula": "Sb2Se3", "space_group": "Pnma", "property": "point defect", "of": {"defect": "B on Sb's site", "site": ["Sb", "4c", 0.0302, 0.25, 0.1709]}, "method": {"name": "HSE06 supercell at one k-point, with the atoms relaxed from where r²SCAN+rVV10 left them after a search in PBEsol, and corrected for its size, with r²SCAN+rVV10's changes of energy in a larger supercell of 120 atoms", "program": "VASP 6.6.1, with our DFT code for the band gap and the permittivities, and pydefect 0.10.1 for the correction", "known_error": "This sort of defect wasn't checked systematically, but donors' levels deeper than 0.1 eV were 0.3 eV from measured ones on average, and anion vacancies' 0.5 eV; those tests had no larger supercell and no relaxation in the hybrid. This method failed a later check on impurities of many sorts, though it would have passed without the cases in Ge. It missed 11 of 52 measured levels, and we allowed at most a fifth. With each missed one put at a band edge, it was off by 17% of the gap on average, and a guess of mid-gap by 24%. That leaves out 54 more, which it hadn't settled or hadn't been run for. Of the 33 in hosts other than Ge it missed 2, and was off by 9%, against that guess's 24%."}, "notes": ["Only the nearest neighbours are listed, so longer bonds may be left out. An element's sites are numbered in the order in which the structure lists them.", "The remaining notes are on the crystal's structure and ground state.", "Without spin–orbit coupling, a narrow gap in r²SCAN+rVV10 of a compound of Sb, Te, Hg or Tl can be too wide as well as too narrow."], "caution": "Some of these results are doubtful; see the notes after them.", "structure": {"cell": {"a": 12.011, "b": 3.989, "c": 11.603}, "sites": [["Sb", "4c", 0.0302, 0.25, 0.1709], ["Sb", "4c", 0.3552, 0.25, 0.9615], ["Se", "4c", 0.0531, 0.25, 0.6287], ["Se", "4c", 0.2104, 0.25, 0.306], ["Se", "4c", 0.3721, 0.25, 0.5542]], "relaxed_in": "r²SCAN+rVV10", "starting_structure": "a measured one from the Crystallography Open Database"}, "values": {"host_band_gap_eV": 1.45, "stable_charges": [0, -2], "further_charges_may_be_stable": true, "transition_levels": [{"charges": "0/-2", "above_valence_band_eV": 1.21, "below_conduction_band_eV": 0.23}]}, "ground_state": {"method": "r²SCAN+rVV10", "program": "our DFT code", "energy_above_hull_meV_per_atom": 0, "magnetic_order": "none"}, "notes_on_the_results": {"notes": ["Charges from 0 to −2 were calculated, in a supercell of 60 atoms whose images lie 11.6 Å apart. There, at one mean-value k-point, away from Γ, VASP relaxed 36 defect structures with PBEsol, and then, with r²SCAN+rVV10, the best at each charge that the defect held. A relaxation stops, often at its first step in the second functional, once it is predicted to gain under 4 meV more in the first or 8 meV in the second, and that gain is counted. One that runs out of steps may have up to 50 meV left. The size correction (after Kumagai and Oba) uses a static permittivity of 13 to 111 by axis. Each of two sites of Sb had its own search through the charges. The numbers here are for the site Sb1, on which the defect costs least in r²SCAN+rVV10, to within 0.05 eV, at a charge of 0.", "VASP then relaxed the perfect cell and three of the defect's structures in HSE06, on the same lattice but without dispersion forces. The perfect cell's atoms moved by up to 0.04 Å, which gained 0.24 eV, and the defect's structures were given the same moves beforehand. The valence-band top is the perfect cell's highest level, moved by r²SCAN's step from its k-point to the true top. The gap of 1.45 eV is HSE06's by our DFT code on r²SCAN's structure, plus the 0.04 eV by which relaxing widened it at the cell's k-point. These values leave out spin–orbit coupling, which narrows the ground state's gap by 0.08 eV.", "With r²SCAN+rVV10, VASP also relaxed the states that are stable or nearly so in a larger supercell, of 120 atoms whose images lie 16.7 Å apart, and corrected them likewise. That changed their energies by −0.06 eV at 0, +0.01 eV at −1 and +0.06 eV at −2. HSE06 wasn't run in that cell, and its energies at those charges are given the same changes.", "As the Fermi level rises through the gap, the defect's charge goes from 0 to −2. (0/−2) lies 1.21 eV above the valence-band top and 0.23 eV below the conduction-band bottom. It takes more than one electron at once (negative U), and there the charge −1 lies 0.35 eV higher. No positive state was found to be stable in the gap.", "Counting from the valence-band top, the study from r²SCAN+rVV10's energies, in HSE06's gap of 1.41 eV on r²SCAN's structure, has (0/−2) at 1.19 eV.", "At a charge of −2, it has 3 Se at 1.91 to 1.97 Å, where Sb had 3 Se at 2.63 to 2.66 Å (of which 1 Se is now 3.90 Å away), and lies 1.4 Å off the site, and one Se atom has moved 1.1 Å towards the defect's site. At a charge of 0, it has 3 Se at 1.96 Å, where Sb had 3 Se at 2.63 to 2.66 Å, and lies 1.3 Å off the site.", "The defect's own relaxation in HSE06 gained 0.03 eV at 0, 0.05 eV at −1 and 0.11 eV at −2.", "The following capture's numbers are only for information, and aren't settled, since one of its two states isn't counted as stable. At a charge of −2 the defect can capture a hole from the valence-band top, which frees 0.87 eV. Its luminescence isn't settled, since with the atoms held the charge of −1 didn't stay on the defect, so these numbers are only for information. The atoms then move, by 19.7 amu^½ Å in mass-weighted distance, and give 0.68 eV to phonons, so the emission peaks at 0.19 eV. Of that relaxation, 0.03 eV is the correction for the cell's size, mostly for the ions' polarisation beyond it. The motion and its forces are only those within the cell. By the forces that set off that motion, the phonons' mean energy is 8 meV, and so the Huang–Rhys factor is 80. That makes the band 0.18 eV wide at half its height in the cold, and 0.44 eV at 300 K. The two states' parabolas cross 0.01 eV up, which is the classical barrier to capture without light. Any error in HSE06's gap passes into these energies. This capture is at the level (−1/−2), 0.87 eV above the valence-band top and 0.58 eV below the conduction-band bottom. That isn't among the levels above, since the state at a charge of −1 misses being stable by 0.35 eV where it comes nearest. In that state, with one unpaired electron and 54% of the atoms' spin on two Sb, it has 3 Se at 1.96 Å, where Sb had 3 Se at 2.63 to 2.66 Å, and lies 1.4 Å off the site.", "No run was made at a positive charge, since the search stops where PBEsol shows no level of the defect's own for more holes, so such a state isn't ruled out. That near the conduction-band bottom, and at so high a charge, (0/−2) may not lie in the gap at all, given the error of the correction for the cell's size. Not every starting structure settled in the search for a distortion that traps a hole at a charge of −2, so a lower state at a charge of −1 may have been missed.", "The levels on the other site are only for information, and are from r²SCAN+rVV10's energies in the first supercell, counted from HSE06's valence-band top. On Sb2 it costs 0.04 eV more in mid-gap, and has no level in the gap.", "The functionals r²SCAN+rVV10, HSE06 and DD-RSH-CAM agree that this defect can turn negative (an acceptor level), and that it is stable at a charge of 0 and −2. A level counts here however deep it is, and needn't dope the crystal. Further charges may be stable in each. The one level that can be compared is (0/−2): r²SCAN+rVV10, HSE06 and DD-RSH-CAM put it 84%, 83% and 81% of the way up their gaps, and differ by 3% of the gap. These results aren't independent: each hybrid starts from r²SCAN+rVV10's structures and spins and tries no other charge, and r²SCAN+rVV10 takes HSE06's band edges.", "Across a series of dopants on Sb's site in this crystal, r²SCAN+rVV10, HSE06 and DD-RSH-CAM mostly agree on the trend of the levels that all three give as values. Among 8 dopants, 13 pairs of those levels have the same charges and lie at least 5% of the gap apart in some functional, and all three put 12 of these pairs in the same order. That leaves out any level that one of them doesn't settle, on which they may agree less. On whether a dopant can turn positive, negative, both or neither anywhere in the gap, they agree for 10 of the 10 whose stable charges all three give."]}, "run_times": {"this_property": ["Our DFT code, r²SCAN single point (20 atoms, 20 k-points): 16 s on 4 vCPUs (AMD EPYC).", "Our DFT code, r²SCAN single point (20 atoms, 84 k-points): 13 s on 16 vCPUs (AMD EPYC).", "Our DFT code, r²SCAN single point with band energies, 3 runs (20 atoms, 20 k-points): from 10 s (bands at 41 k-points) to 18 s (bands at 59 k-points) on 16 vCPUs (AMD EPYC), summing to 44 s.", "Our DFT code, r²SCAN single point with band energies (20 atoms, 32 k-points, bands at 4 k-points): 24 s on 4 vCPUs (AMD EPYC).", "Our DFT code, HSE06 single point with band energies (20 atoms, 32 k-points, bands at 4 k-points): 4.3 min on 32 vCPUs (AMD EPYC).", "Our DFT code, r²SCAN DFPT Γ-point phonons, permittivity and Born charges with their ground state (20 atoms, 40 k-points, 240-point k-mesh for the density and further k-points of its own for the field's response): 8.1 min on 16 vCPUs (AMD EPYC).", "Our DFT code, r²SCAN DFPT Γ-point phonons with their ground state (20 atoms, 162 k-points): 3.9 min on 16 vCPUs (AMD EPYC).", "pydefect, finite-size charge corrections, 21 runs: 2 to 4 s each on 4 vCPUs, summing to 67 s.", "Its runs, timed or not, include those on the perfect crystal, and the semilocal search for the defect's structures."]}}